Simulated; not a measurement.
{"formula": "BaPrMn2O5", "space_group": "P4/mmm", "property": "electric field gradients and quadrupole couplings", "method": {"name": "r²SCAN+U (U = 1.7 eV on Mn)", "program": "our DFT code", "known_error": "In our tests on 74 crystals, none a known magnet or with a U, 83 quadrupole couplings lay typically 10% from the measured ones, but small ones can be far off, and in four salts with nearly degenerate d orbitals Fe's Mössbauer splittings were mostly 1.6 to 3 times too large."}, "notes": ["The gradients are for atoms at rest. Vzz is the tensor's principal value of largest size. A coupling is the size of eQVzz/h, for the isotope's tabulated quadrupole moment Q (Stone, IAEA, INDC(NDS)-0833, 2021). A site's number counts its element's sites in the structure's order.", "The gradients are those of the magnetic state, whose order, uneven filling of the orbitals or slight distortion can give a site a gradient or an asymmetry that the structure's symmetry forbids. Where it makes a site's atoms differ, the largest is given. An NQR line leaves out the hyperfine field of that order, which would split it.", "In our tests on five metals of lanthanides with 4f in the core, each relaxed in both codes, our DFT code's and VASP's gradients at atoms other than the lanthanide and Pt differed by up to a quarter, and small ones and their asymmetries by more.", "Any hyperfine field from the 4f moments of Pr is left out.", "The remaining notes are on the crystal's structure and ground state.", "Pr is calculated as trivalent, with its 4f electrons held in the core, so their moment and levels are left out. Its PAW file is pslibrary's, regenerated with an added f projector that was set by agreement with VASP.", "r²SCAN+U can choose the wrong magnetic order, or give one to a crystal that really has none."], "caution": "Some of these results are doubtful; see the notes after them.", "structure": {"cell": {"a": 3.992, "c": 7.743}, "sites": [["Ba", "1a", 0, 0, 0], ["Pr", "1b", 0, 0, 0.5], ["Mn", "2h", 0.5, 0.5, 0.2596], ["O", "1c", 0.5, 0.5, 0], ["O", "4i", 0, 0.5, 0.3033]], "relaxed_in": "r²SCAN+U (U = 1.7 eV on Mn)", "starting_structure": "a calculated one from the Materials Project"}, "values": {"sites": {"Ba": {"Vzz_1e21_V_per_m2": 8.67, "asymmetry": 0.0, "isotope": "137Ba", "quadrupole_coupling_size_MHz": 49.5, "highest_NQR_line_MHz": 24.7}, "Pr": {"Vzz_1e21_V_per_m2": null}, "Mn": {"Vzz_1e21_V_per_m2": -0.03}, "O1": {"Vzz_1e21_V_per_m2": 3.68, "asymmetry": 0.0, "isotope": "17O", "quadrupole_coupling_size_MHz": 2.28, "highest_NQR_line_MHz": 0.683}, "O2": {"Vzz_1e21_V_per_m2": 7.03, "asymmetry": 0.35, "isotope": "17O", "quadrupole_coupling_size_MHz": 4.35, "highest_NQR_line_MHz": 1.28}}}, "ground_state": {"method": "r²SCAN+U", "program": "our DFT code", "energy_above_hull_meV_per_atom": 0, "magnetic_order_without_4f_moments": "antiferromagnetic", "kind_of_order_is_decided_in_this_method": false}, "notes_on_the_results": {"notes": ["In 10²¹ V/m², Vzz comes out as −5.52 (asymmetry 0.00) at Pr. That isn't given as a value, since the 4f electrons are frozen as a round shell, which leaves out their own gradient.", "By Löwdin's projections, Mn's d orbitals hold 5.17 electrons, and dxy + dx²−y² − (dxz + dyz)/2 − dz² is −0.16, with z along the axis of Vzz. These counts move charge from anions to cations, so they compare only between sites with like neighbours, and to about 0.03 electron. A positive imbalance makes Vzz more positive, but uneven p orbitals, which aren't counted, often outweigh it.", "At Ba, O1 and O2, a coarser mesh of k-points may change the gradient by up to a quarter, or by 0.04 × 10²¹ V/m² where it is small.", "At Mn the asymmetry comes out as 0.00, with Vzz along c (towards a neighbouring O), and 55Mn's coupling and highest NQR line as 0.27 and 0.081 MHz. Only Vzz is given as a value, and it shows only that the gradient is near zero, since in a metal so small a one may be mostly the k-mesh's noise.", "The remaining notes are on the crystal's structure and ground state.", "The Mn ions lie on a symmetry axis and, by a rough count from the net moment, may have their d level partly filled, and no run started from a Jahn–Teller distortion that alternates from ion to ion. So r²SCAN+U could have missed a gap that needs such a distortion, or an order of the orbitals or charges.", "The electrons with a U may settle in several states, and this is the lowest that a search found in this cell.", "The crystal comes out as a metal with its U, which suits insulators: a U favours moments, and an order of charges or orbitals that would open a gap can be missed."]}, "run_times": {"this_property": ["Our DFT code, r²SCAN+U single point with electric field gradients, 2 runs (9 atoms, spin-polarised): 32 s (1,452 k-points) and 50 s (3,150 k-points) on 16 vCPUs (AMD EPYC).", "Our DFT code, r²SCAN+U single point (9 atoms, 810 k-points, spin-polarised): 95 s on 4 vCPUs (AMD EPYC).", "Together these used 28 vCPU-minutes."]}}